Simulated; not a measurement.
{"formula": "LaRh", "space_group": "Cmcm", "property": "relaxed structure and ground state", "method": {"name": "rev-vdW-DF2", "program": "VASP 6.6.1", "in_general": "The crystal is relaxed with density functional theory in VASP, a plane-wave PAW code, using rev-vdW-DF2, a nonlocal van der Waals functional, with spin. DFT starts from a learned potential's guess (PET-MAD or PET-OMat) where that lies near the starting structure, and from the starting structure too where the guess goes far. A few collinear magnetic orders are tried wherever a moment survives, and the relaxation keeps the starting symmetry unless such an order lowers it. All this is at 0 K, for perfectly ordered crystals, without zero-point energy, spin–orbit coupling or a Hubbard U. VASP gives the energies, forces and stresses, and our own optimiser moves the atoms and the cell, with the stress corrected for the finite cutoff."}, "values": {"volume_Å3_per_atom": 23.28, "density_g_per_cm3": 8.63, "formation_energy_eV_per_atom": -0.733, "band_gap_eV": 0.0, "magnetic_order": "none"}, "structure": {"cell": {"a": 3.957, "b": 11.238, "c": 4.188}, "sites": [["La", "4c", 0, 0.139, 0.25], ["Rh", "4c", 0, 0.4104, 0.25]], "relaxed_in": "rev-vdW-DF2", "starting_structure": "a calculated one from the Materials Project", "before_relaxation": {"space_group": "Cmcm", "cell": {"a": 3.965, "b": 11.485, "c": 4.148}, "sites": [["La", "4c", 0, 0.1386, 0.25], ["Rh", "4c", 0, 0.4116, 0.25]]}}, "notes_on_the_results": {"notes": ["Relaxed LaRh: space group Cmcm, 4 atoms in the primitive cell, 23.28 Å³ per atom, 8.63 g/cm³", "Neighbours: La has 7 Rh (4 at 2.93, 1 at 3.05 and 2 at 3.24 Å) and 8 La (2 at 3.76, 4 at 3.81 and 2 at 3.96 Å). Rh has 2 Rh at 2.90 Å and 7 La (4 at 2.93, 1 at 3.05 and 2 at 3.24 Å).", "Formation energy: −0.733 eV per atom, from double hcp La (space group P6_3/mmc) and fcc Rh (space group Fm-3m).", "Magnetism: no moments. No lower state came from starting with parallel spins.", "Band gap (rev-vdW-DF2): none, so it is a metal. The density of states at the Fermi level, averaged over about 0.1 eV, is 0.40 per eV per atom."]}, "run_times": {"this_calculation": ["VASP, rev-vdW-DF2 single point, 3 runs (4 atoms, light settings): from 26 s (240 k-points) to 75 s (240 k-points, spin-polarised) on 16 vCPUs (AMD EPYC), summing to 2.3 min.", "The learned potential PET-OMat, finite-difference Hessian to precondition DFT's relaxation, 2 runs (4 atoms): 8 to 10 s each on 4 vCPUs (Intel Xeon).", "VASP, rev-vdW-DF2 relaxation, 2 runs (4 atoms): 2.5 min (200 k-points, 4 steps) and 5.5 min (1,200 k-points, 3 steps) on 16 vCPUs.", "VASP, rev-vdW-DF2 single point with band energies (4 atoms, 480 k-points, bands at 238 k-points): 2.2 min on 16 vCPUs (Intel Xeon).", "Together these used 3.3 vCPU-hours."]}}